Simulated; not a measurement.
{"formula": "BaMgPt2Sn", "space_group": "I-4m2", "property": "Mössbauer parameters", "of": {"nucleus": "119Sn"}, "method": {"name": "r²SCAN", "program": "dft", "known_error": "In our tests its isomer shifts missed 27 measured ones by 0.12 mm/s on average, and its splittings were typically a quarter off, and too large for tin(II)."}, "notes": ["The parameters are for atoms at rest. Velocities are for the γ ray of 23.87 keV. The splitting has the sign of eQVzz, for the excited level's tabulated quadrupole moment Q of −132 mb (Stone, IAEA, INDC(NDS)-0833, 2021).", "The isomer shift is against CaSnO₃ or SnO₂, from the density at the nucleus by a straight line that is fitted to the measured shifts of 27 sites. How well it ranks similar crystals hasn't been tested.", "Spin–orbit coupling is left out, which can move the gradients at and beside Pt and Sn. In our tests it moved some heavy elements' by next to nothing, and Bi's in Bi₂Se₃ by over half."], "structure": {"cell": {"a": 4.469, "c": 11.712}, "sites": [["Ba", "2a", 0, 0, 0], ["Mg", "2c", 0, 0.5, 0.25], ["Pt", "4e", 0, 0, 0.3827], ["Sn", "2d", 0, 0.5, 0.75]], "relaxed_in": "r²SCAN", "starting_structure": "a calculated one from the Alexandria database"}, "values": {"sites": {"Sn": {"isomer_shift_mm_per_s": 1.77, "quadrupole_splitting_mm_per_s": 0.27, "Vzz_1e21_V_per_m2": -3.22, "asymmetry": 0, "Vzz_axis": "along c"}}}, "ground_state": {"method": "r²SCAN", "program": "dft", "energy_above_hull_meV_per_atom": 95, "magnetic_order": "none"}, "notes_on_the_results": {"notes": ["By Löwdin's projections, Sn's valence shell holds 1.48 s and 2.97 p electrons, of which the p orbital along the axis of Vzz holds 0.95 electrons, and the two across it 1.01 each on average. These counts move charge from anions to cations, so they compare only between sites with like neighbours, and to about 0.03 electron. In our tests an imbalance of under 0.2 electron followed the gradient poorly. In a few test crystals an s electron was worth about +3.6 mm/s of shift, and a p electron −0.4."]}, "run_times": {"this_property": ["r²SCAN single point with electric field gradients (5 atoms, 3,888 k-points): 12 s on 16 vCPUs (AMD EPYC).", "r²SCAN single point with electric field gradients (5 atoms, 1,600 k-points): 19 s on 4 vCPUs (AMD EPYC).", "r²SCAN single point (5 atoms, 864 k-points): 25 s on 4 vCPUs (AMD EPYC).", "Together these used 6.1 vCPU-minutes."]}}